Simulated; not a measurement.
{"formula": "BaPt4Sb6", "space_group": "C2/c", "property": "relaxed structure and formation energy", "method": {"name": "r²SCAN+rVV10", "program": "our DFT code"}, "notes": ["A learned potential took the relaxation's first steps, and DFT finished it. No distortion of lower symmetry was looked for, except any that an order of spins or orbitals brings, so the crystal may be unstable against one.", "The values with spin–orbit coupling rest on a further run, with no atom moved. All the others leave it out. In our tests on six compounds, our DFT code and VASP differed by 0.01 eV per atom on average in the coupling's effect on the formation energy.", "The hull is built from a list of measured and predicted phases of these elements, in the same method. Most of those were relaxed by a learned potential and then loosely by DFT, which in a few left the potential's cell as it was.", "In our tests the cohesive energies of 22 transition metals missed by 0.4 eV per atom on average, and a compound carries its elements' errors in proportion.", "A label such as Pt1 counts that element's sites, in the structure's order.", "The formation energy is relative to bcc Ba, fcc Pt and rhombohedral Sb.", "Our list of phases has no other structure of this formula, so none was compared.", "Its band edges weren't searched for again with spin–orbit coupling, so its gap with that may be too wide. Its two gaps alone don't show whether spin–orbit coupling has inverted the bands.", "Without spin–orbit coupling, a narrow gap in r²SCAN+rVV10 of a compound of Sb, Te, Hg or Tl can be too wide as well as too narrow."], "caution": "Some of these results are doubtful; see the notes after them.", "structure": {"cell": {"a": 9.345, "b": 8.935, "c": 12.933, "beta": 91.26}, "sites": [["Ba", "4e", 0, 0.1001, 0.25], ["Pt", "4a", 0, 0, 0], ["Pt", "4b", 0, 0.5, 0], ["Pt", "8f", 0.215, 0.2095, 0.7506], ["Sb", "8f", 0.1228, 0.4808, 0.6879], ["Sb", "8f", 0.1229, 0.2456, 0.9407], ["Sb", "8f", 0.2483, 0.3809, 0.44]], "relaxed_in": "r²SCAN+rVV10", "before_relaxation": {"source": "a guess, made by putting other elements into another crystal's structure, and relaxing or resizing it with learned potentials", "space_group": "C2/c", "cell": {"a": 9.418, "b": 8.991, "c": 12.994, "beta": 90.83}, "sites": [["Ba", "4e", 0, 0.0903, 0.25], ["Pt", "4a", 0, 0, 0], ["Pt", "4b", 0, 0.5, 0], ["Pt", "8f", 0.2176, 0.2148, 0.7495], ["Sb", "8f", 0.1226, 0.485, 0.6884], ["Sb", "8f", 0.1235, 0.2461, 0.9401], ["Sb", "8f", 0.2499, 0.381, 0.441]]}}, "values": {"formation_energy_eV_per_atom": -0.71, "energy_above_hull_meV_per_atom": 0, "cohesive_energy_eV_per_atom": 4.66, "band_gap_eV": 0.14, "gap_is_direct": false, "least_direct_gap_eV": 0.24, "density_g_per_cm3": 10.14, "volume_Å3_per_atom": 24.54, "magnetic_order": "none", "formation_energy_with_spin_orbit_eV_per_atom": -0.684, "band_gap_with_spin_orbit_eV": 0.18, "least_direct_gap_with_spin_orbit_eV": 0.27, "dimensions_of_bonding": 3, "is_polar": false, "nearest_neighbours_Å": {"Pt–Sb": 2.6, "Ba–Pt": 3.16}, "neighbours": {"Ba": "6 Pt (2 at 3.16, 2 at 3.35 and 2 at 3.42 Å) and 2 Sb at 3.67 Å [4 more Sb at 3.96 to 4.00 Å]", "Pt1 and Pt3": "4 Sb at 2.60 to 2.69 Å and 2 Ba at 3.16 to 3.42 Å", "Pt2": "6 Sb (4 at 2.67 and 2 at 2.68 Å) [octahedron, angles 82 to 98°]", "Sb1": "3 Pt (1 at 2.66, 1 at 2.67 and 1 at 2.69 Å), 1 Sb at 2.83 Å and 1 Ba at 3.67 Å [3 more Sb at 3.50 to 3.66 Å]", "Sb2": "3 Pt (1 at 2.60, 1 at 2.64 and 1 at 2.67 Å) and 1 Sb at 2.80 Å", "Sb3": "3 Pt (1 at 2.62 and 2 at 2.68 Å) and 1 Sb at 2.81 Å"}, "lowest_mixture_of_other_formulas": [{"formula": "PtSb2", "space_group": "Pa-3", "share_of_atoms": 0.545, "formation_energy_eV_per_atom": -0.53, "structure_is_from": "the Materials Project"}, {"formula": "BaPt2Sb2", "space_group": "C2/m", "share_of_atoms": 0.455, "formation_energy_eV_per_atom": -0.894, "structure_is_from": "our own calculations"}], "energy_above_that_mixture_meV_per_atom": -15}, "notes_on_the_results": {"notes": ["With a gap as narrow as this crystal's, r²SCAN+rVV10 can put the wrong valley lowest, as it does in Ge.", "The relaxed crystal is itself among the listed phases, one built by analogy with a form of BaPt₄As₆.", "No moments survive from a start with parallel spins.", "The band gap is indirect, from a point near k = (0.67, 0, −0.11) to a point near k = (0.39, 0, −0.06). At their nearest, the two edges' k-points lie 0.19 Å⁻¹ apart. The least direct gap lies at a point near k = (0.59, 0, −0.11). Here k is in the reciprocal axes of the conventional cell."], "on_the_method": {"known_error": "On compounds with a large volume per atom in our tests, it missed measured formation enthalpies by 0.06 eV per atom and volumes by 1.7% on average. Its competing phases and elements may have used any of our builds. Put on one zero, their energies agreed within 0.13 meV per atom in nine of ten, but about one magnetic run in fifty ended in another state."}}, "run_times": {"relaxation_and_ground_state": ["The learned potential PET-MAD, first guess at the structure, which DFT may not use (22 atoms): 19 s on 4 vCPUs (AMD EPYC).", "Our DFT code, r²SCAN+rVV10 single point, 3 runs (22 atoms): from 17 s (16 k-points, spin-polarised) to 32 s (128 k-points) on 16 vCPUs (Intel Xeon), summing to 70 s.", "Our DFT code, r²SCAN+rVV10 single point (22 atoms, 24 k-points): 43 s on 4 vCPUs (Intel Xeon).", "Our DFT code, r²SCAN+rVV10 relaxation (22 atoms, 48 k-points, 6 steps): 30 s on 16 vCPUs (Intel Xeon).", "Our DFT code, r²SCAN+rVV10 single point with band energies, 5 runs (22 atoms, 48 k-points): from 13 s (bands at 11 k-points) to 64 s (bands at 89 k-points) on 16 vCPUs (Intel Xeon), summing to 2.3 min.", "Our DFT code, r²SCAN+rVV10+SOC single point with band energies (22 atoms, 24 k-points, bands at 13 k-points): 46 s on 16 vCPUs (Intel Xeon).", "Together these used 80 vCPU-minutes."]}}